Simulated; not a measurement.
{"formula": "TiTaB4", "space_group": "I-4m2", "property": "Bader charges", "method": {"name": "r²SCAN, with Bader's analysis of the density", "program": "our DFT code", "known_error": "In our tests on over 100 crystals, our DFT code's and VASP's mean charges of an element differed by 0.01 e in the median, and by about 0.3 e at most, in perchlorates, where our DFT code's match a calculation with all the electrons."}, "notes": ["Sites are numbered by element in the order of the structure's list, and are given only where an element's atoms differ by 0.05 e or more.", "A Bader charge is not an oxidation state: in a salt it's usually smaller, and in an alloy it also counts how the atoms share the space.", "Our own script averages the atoms' charges, and gives any maximum of the density on a bond between two like atoms of a non-metal or metalloid to those atoms.", "Electrons between the atoms, as in an electride, count as an atom's unless the density has a maximum there.", "The values leave out spin–orbit coupling."], "structure": {"cell": {"a": 3.148, "c": 10.633}, "sites": [["Ti", "2a", 0, 0, 0], ["Ta", "2c", 0, 0.5, 0.25], ["B", "4e", 0, 0, 0.4184], ["B", "4f", 0, 0.5, 0.6652]], "relaxed_in": "r²SCAN", "starting_structure": "a calculated one from the Alexandria database"}, "values": {"mean_charges_e": {"Ti": 1.52, "Ta": 1.58, "B": -0.78}, "charges_of_unlike_sites_e": {"B1": -0.74, "B2": -0.81}, "mean_basin_volumes_Å3": {"Ti": 8.2, "Ta": 11.1, "B": 8.4}}, "ground_state": {"method": "r²SCAN", "program": "our DFT code", "energy_above_hull_meV_per_atom": 23, "magnetic_order": "none"}, "notes_on_the_results": {"notes": ["The remaining notes are on the crystal's structure and ground state.", "Another structure of this formula, one from Alexandria in space group Immm, lies 19 meV per atom below the crystal."]}, "run_times": {"this_property": ["Our DFT code, r²SCAN single point with Bader charges (6 atoms, 1,728 k-points): 24 s on 4 vCPUs (Intel Xeon)."]}}